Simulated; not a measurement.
{"material": "amorphous SiO₂/largely crystalline HfO₂ with an oxide layer of 75% Zr and 25% Y", "family": "dipole layers between amorphous silica and largely crystalline hafnia", "design": {"dopant": "Y", "codopant": "Zr", "share": 75}, "added_cations_1e14_per_cm2": {"Y": 1.81, "Zr": 5.44}, "method": "Learned potentials made this structure. NEP89 quenched the two films, and PET-MAD relaxed them, and then, with every mass set to 25 u, melted the middle of the stack at 5000 K, held it at 3200 K for 4.5 ps, cooled it to 1400 K in 9 ps and then to 100 K, and relaxed it. r²SCAN in our DFT code at 500 eV (PAW, Γ point, dipole correction) then relaxed it for up to 12 steps, towards 0.12 eV/Å. Atoms tagged 0 stayed where the potentials put them, and those tagged 2 moved as one body. The undoped stacks' and crystalline oxides' values were calculated beforehand in our DFT code, with the same PAW files. A threshold shift is the vacuum step of a blank, which is the same stack with a layer of HfO₂, less this stack's.", "check_against_measurements": {"summary": "This method missed its check against measured shifts twice. At first, against the stack with no layer, only three of La, Al, Y, Mg and Sc had the right sign, where four were asked. The blank was brought in after that, and Ti, Ta, Sr and three lanthanides were tried, the last with Y standing in for them in the melt. Differences between layers were then 0.32 V off (root mean square), where 0.25 was allowed and predicting no change gives 0.44. Against the blank, ten of the 11 shifts were too negative, and two of the three measured as positive weren't reproduced. The most negative shift was about twice the largest reported for it, and for the four new elements with negative measured shifts, differences were no better than predicting none. So the check supports a large change's direction, and not its size. Most measured doses are unknown, and two values are inferred from abstracts. The other elements, and the gap, thickness and energy, are unchecked.", "properties": {"threshold shift": {"bar": "missed, with differences between layers 0.32 V off, where 0.25 was allowed and predicting no change gives 0.44, and two of three measured positive shifts not reproduced", "least_change_taken_as_resolved": "0.75 V"}}}, "limits": "There is no silicon channel, gate metal or fixed charge, and the layer was put at the interface by hand. The potentials have no explicit long-range electrostatics. PET-MAD's energies favour large dipoles more than r²SCAN's do, so it probably exaggerates differences between layers. The slab's free faces can set its gap. The melt's height is fixed by an assumed volume for each oxide, which the added thickness mostly repeats.", "zero_of_the_shifts": "The blank only adds HfO₂ to HfO₂, which should shift nothing, yet its vacuum step lies 0.26 ± 0.05 V from that of the stack with no layer, for an unknown cause. So the zero of these shifts is unsure by about that much, and those from the blank were mostly more negative than the measured ones. This layer's mean shift is negative from the blank and positive from the stack with no layer, so the calculation doesn't show which way it moves a threshold.", "cells": 127, "threshold_shift_V": {"mean": -0.12, "standard_error": 0.061}, "added_thickness_angstrom": {"mean": 2.664, "standard_error": 0.022}, "slab_gap_r2SCAN_plus_HSE06_opening_eV": {"mean": 4.957, "standard_error": 0.037}, "energy_per_cation_from_crystalline_oxide_eV": {"mean": 0.325, "standard_error": 0.032}, "single_cells_shifts_V": [1.93, -0.02, 0.98, -0.86, -0.12, 1.45, 0.67, -0.84, -0.76, -0.57, -1.14, 0.33, -0.51, -0.8, -0.64, -0.2, -1.01, 0.09, 0.23, 0.43, -0.74, 0.34, -0.72, 0.1, 0.74, 0.61, -1.26, -0.62, -0.28, 0.01, -0.68, -0.83, -0.3, -1.7, 0.99, -1.15, 0.91, -0.17, 0.56, -0.5, -0.18, 0.24, 0.63, -0.32, -0.04, 0.79, 0.01, 0.05, -0.01, -1.28, -0.49, 0.93, 0.45, 0.85, -1.09, -0.11, 1.44, -0.12, 0.4, 0.28, -0.64, 0.14, -0.23, 0.03, -0.21, 0.42, -0.26, 0.22, -0.3, 0.53, 1.15, 0.63, -0.53, 0.34, -0.38, 0.04, -0.53, -0.98, -0.03, -0.54, -0.37, -0.58, -0.67, -0.26, -0.82, 0.87, 1.13, -0.11, 0.25, 0.34, -0.34, 0.95, 0.12, 0.26, -0.79, -1.61, -1.28, -0.21, -1.51, -0.87, -0.57, 0.43, -0.25, 0.86, -0.1, -0.04, 0.07, -1.05, -1.05, -0.38, -0.1, -0.15, -1.32, 0.42, -0.32, -0.23, 0.55, -0.1, -0.66, -0.21, -0.15, 1.03, -0.3, 0.71, -0.42, -1.12, -0.55], "report": "Means over 127 cells, each ± its standard error. Learned potentials melted, quenched and relaxed them, and r²SCAN relaxed their middles further.\nLeft out: 1 because an atom of the melt reached an outer face.\nThreshold shift from the blank: −0.12 ± 0.06 V. Single cells scatter by 0.69 V, with quartiles of −0.58, −0.15 and +0.34 V.\nThat is a dipole of −0.04 ± 0.02 D for each added cation, counted positive where the hafnia's side is positive.\nFrom the stack with no layer, the shift would be +0.14 ± 0.06 V. The check against measurements didn't settle which zero is better. The two zeros give opposite signs here.\nFormal ionic charges on the same atoms, with no electronic screening, would give −0.11 ± 0.28 V from the blank.\nIn 4 of the cells, HSE06 at fixed atoms moves the shift by +0.06 ± 0.02 V. That isn't included.\nMeasured with Y alone, in other stacks: −0.14 V for 0.1 nm of its oxide, and −0.22 V for 0.7 nm (Zheng et al., IEEE Transactions on Electron Devices, 2022).\nNo measured shift was compared for Zr.\nY: effective coordination number 5.2, with Y–O bonds of 2.26 Å. Of its oxygens, 43% also bind Si and 50% Hf. Its depths have a standard deviation of 2.0 Å.\nZr: effective coordination number 5.1, with Zr–O bonds of 2.07 Å. Of its oxygens, 36% also bind Si and 57% Hf. Its depths have a standard deviation of 1.8 Å.\nAgainst the stack with no layer, Si–O–Si bridges change by −2.3 ± 0.2 a cell, and oxygens on just one Si by +4.7 ± 0.4. Against the blank, whose HfO₂ itself opens about two bridges, they change by −0.3 ± 0.2 and +0.6 ± 0.4.\nThickness added to the stack with no layer: +2.66 ± 0.02 Å. The melt was held 2.68 Å taller, by an assumed 36.9 Å³ for each added cation with its oxygen, so this thickness mostly repeats an input.\nGap of the whole slab: 4.96 ± 0.04 eV, against 5.09 in the blank. It is r²SCAN's mean of 3.94 eV, plus the 1.02 eV that HSE06 adds in 4 of the cells.\nIn r²SCAN the highest filled state lies 95% on O, with 29% in the two unmelted outer layers. In r²SCAN the lowest empty state lies 39% on O, 32% on Hf, 26% on Zr, with 39% in the two unmelted outer layers. A state's shares are as our DFT code divides it among the atoms, and another division would give other shares.\nEnergy to take in a cation from Y₂O₃ (space group 206, relaxed in r²SCAN in VASP) and ZrO₂ (space group 14, relaxed in r²SCAN in VASP): +0.32 ± 0.03 eV. It includes what the fast quench leaves in the glass.\nr²SCAN's root mean square force on the melted atoms was 0.15 eV/Å before it relaxed them. The largest force left in a cell has a median of 0.10 eV/Å, and is at most 1.35.", "run_times": ["melt and quench of 2 cells with the learned potential PET-MAD, 64 runs (167 atoms): 2,131 to 6,857 s each on 4 vCPUs (AMD EPYC, Intel Xeon).", "r²SCAN relaxation in our DFT code, 127 runs (167 atoms): 118 to 1,053 s each on 16 vCPUs (AMD EPYC, Intel Xeon).", "HSE06 single point in our DFT code, 4 runs (167 atoms): 379 to 1,100 s each on 16 vCPUs (AMD EPYC)."]}